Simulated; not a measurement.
{"material": "amorphous SiO₂/largely crystalline HfO₂ with an oxide layer of 75% Pb and 25% Sr", "family": "dipole layers between amorphous silica and largely crystalline hafnia", "design": {"dopant": "Pb", "codopant": "Sr", "share": 25}, "added_cations_1e14_per_cm2": {"Pb": 5.44, "Sr": 1.81}, "method": "Learned potentials made this structure. NEP89 quenched the two films, and PET-MAD relaxed them, and then, with every mass set to 25 u, melted the middle of the stack at 5000 K, held it at 3200 K for 4.5 ps, cooled it to 1400 K in 9 ps and then to 100 K, and relaxed it. r²SCAN at 500 eV (PAW, Γ point, dipole correction) then relaxed it for up to 12 steps, towards 0.12 eV/Å. Atoms tagged 0 stayed where the potentials put them, and those tagged 2 moved as one body. The undoped stacks' and crystalline oxides' values were calculated beforehand in the DFT code, with the same PAW files. A threshold shift is the vacuum step of a blank, which is the same stack with a layer of HfO₂, less this stack's.", "check_against_measurements": "This method missed its check: for six elements, differences between mean shifts were 0.32 V off, where 0.25 was allowed and predicting no change gives 0.44. That supports a large change's direction, and not its size. The other quantities are unchecked. No measured shift was compared for Pb. Measured with Sr alone, in other stacks: the most negative of five caps of unknown dose (Kirsch et al., Applied Physics Letters, 2008), whose shifts were 0.25 to 0.6 V in size (Sivasubramani et al., VLSI Symposium 2007).", "limits": "There is no silicon channel, gate metal or fixed charge, and the layer was put at the interface by hand. The potentials have no explicit long-range electrostatics. PET-MAD's energies favour large dipoles more than r²SCAN's do, so it probably exaggerates differences between layers. The slab's free faces can set its gap. The melt's height is fixed by an assumed volume for each oxide, which the added thickness mostly repeats.", "note": "This is one small glass. Its step scatters from glass to glass by 0.6 to 1.2 V, depending on the layer, so only the mean of many is a prediction. A state's shares are as the DFT code divides it among the atoms, and another division would give other shares.", "zero_of_the_shifts": "The blank only adds HfO₂ to HfO₂, which should shift nothing, yet its vacuum step lies 0.26 ± 0.05 V from that of the stack with no layer, for an unknown cause. So the zero of these shifts is unsure by about that much, and those from the blank were mostly more negative than the measured ones.", "threshold_shift_of_all_cells_V": {"mean": -1.01, "standard_error": 0.082, "cells": 128, "mean_from_the_stack_with_no_layer": -0.745}, "r2SCAN": {"vacuum_step_hafnia_less_silica_eV": -0.368, "slab_gap_eV": 3.346, "highest_filled_state_shares": {"O": 0.71, "Si": 0.02, "Hf": 0.02, "Sr": 0.01, "Pb": 0.25}, "lowest_empty_state_shares": {"O": 0.34, "Si": 0.01, "Hf": 0.03, "Sr": 0.0, "Pb": 0.61}, "threshold_shift_V": -1.409, "largest_force_left_eV_per_angstrom": 0.101, "dopants": {"Pb": {"effective_coordination_number": 3.25, "oxygen_bond_angstrom": 2.314, "share_of_its_oxygens_on_Si": 0.53, "share_of_its_oxygens_on_Hf": 0.53}, "Sr": {"effective_coordination_number": 5.86, "oxygen_bond_angstrom": 2.546, "share_of_its_oxygens_on_Si": 0.38, "share_of_its_oxygens_on_Hf": 0.77}}, "Si_O_Si_bridges": 43, "oxygens_on_one_Si": 10, "O_O_bonds": 0}, "structure_from_the_learned_potentials": {"cell_angstrom": [10.5, 10.5, 30.0], "elements": "O O Si O Si Si Si O O O O Si O O O O O O O Si O Si O Si O Si Si O O Si O Si O O O O O Si O O Si O Si Si O O Si O O O O Si Si O O O Si O Si O O O O O O O O Si O Si Si O O O O O Hf O O Hf Hf Hf O O Hf O O O O O Hf O O Hf Hf Hf Hf O O O O O Hf O Hf O O O Hf O O O O O O O Hf Hf Hf Hf Hf O Hf Hf O O O O O O Hf O O Hf O O O Hf O O Hf O O O Sr Pb Sr O Pb O Pb O Pb O O Pb O O O Pb", "tags": "1010111001001001011010101001001001000011101110100000010011100111011000101121211111112112222112121211112112212112222211111121211111112111122111111111111111111111", "positions_angstrom": [[5.02, 9.888, 10.948], [4.858, 1.587, 7.698], [4.862, 6.632, 9.588], [4.294, 5.002, 6.776], [10.119, 10.094, 13.384], [3.68, 0.316, 11.273], [9.542, 7.52, 11.767], [9.667, 4.363, 6.18], [8.791, 8.791, 8.324], [3.453, 1.392, 10.076], [9.619, 6.216, 7.844], [8.195, 3.984, 6.801], [3.828, 5.771, 10.415], [8.882, 0.385, 5.229], [7.023, 5.058, 6.445], [10.333, 4.64, 10.325], [2.601, 3.229, 5.965], [2.421, 9.932, 11.587], [8.623, 2.837, 10.855], [2.325, 1.642, 6.065], [1.086, 10.455, 14.003], [7.65, 1.052, 6.075], [6.183, 9.996, 13.54], [9.894, 7.629, 8.58], [2.04, 2.421, 14.463], [5.708, 5.776, 7.033], [1.197, 8.036, 6.304], [1.582, 6.274, 11.936], [0.794, 8.129, 7.902], [0.125, 5.529, 6.75], [5.874, 7.369, 10.6], [8.999, 10.402, 8.33], [2.305, 1.253, 7.668], [9.695, 6.041, 12.445], [0.942, 1.291, 5.323], [7.701, 0.554, 7.627], [5.988, 5.991, 8.621], [3.509, 1.893, 8.575], [7.122, 0.892, 11.475], [10.37, 8.688, 12.504], [6.966, 6.47, 11.409], [0.524, 9.231, 5.452], [5.869, 0.138, 12.142], [1.551, 1.047, 15.132], [9.122, 9.764, 14.578], [8.339, 3.732, 8.398], [2.009, 3.931, 13.928], [3.242, 3.494, 8.585], [4.696, 9.592, 7.141], [5.389, 7.23, 6.371], [7.774, 2.646, 6.022], [4.857, 0.524, 6.44], [4.173, 8.086, 7.049], [7.955, 7.735, 11.83], [3.883, 7.493, 8.543], [3.593, 0.827, 5.456], [8.772, 4.183, 9.951], [2.836, 0.511, 15.964], [0.427, 5.142, 11.786], [1.544, 5.079, 7.41], [6.196, 0.616, 5.542], [9.613, 0.775, 12.366], [7.83, 5.412, 10.447], [10.089, 7.519, 10.195], [0.556, 6.672, 5.684], [9.172, 0.438, 9.831], [4.536, 1.155, 12.462], [10.387, 0.167, 5.809], [2.803, 8.039, 6.188], [2.924, 4.26, 7.18], [8.656, 1.242, 11.147], [10.269, 0.291, 7.42], [5.068, 2.713, 21.19], [8.426, 0.854, 21.935], [6.058, 4.444, 22.947], [9.337, 2.729, 18.702], [1.784, 6.19, 23.924], [5.032, 6.192, 21.467], [3.434, 4.434, 13.42], [8.816, 4.406, 19.858], [7.202, 6.261, 17.895], [3.085, 0.921, 17.988], [1.841, 2.492, 18.261], [8.446, 7.94, 22.01], [9.469, 0.941, 23.702], [7.619, 2.785, 20.464], [1.755, 9.808, 18.344], [6.057, 0.943, 22.954], [8.255, 2.691, 24.048], [3.113, 7.942, 23.885], [6.946, 6.196, 22.329], [8.228, 8.104, 18.081], [3.054, 7.815, 20.081], [1.784, 9.687, 23.927], [4.04, 7.927, 21.986], [6.947, 2.692, 22.329], [1.584, 2.789, 20.138], [8.253, 6.186, 24.044], [7.44, 9.452, 20.29], [0.348, 4.48, 20.322], [0.197, 7.185, 15.778], [2.571, 6.176, 22.078], [9.471, 4.442, 23.689], [3.003, 0.989, 20.148], [5.772, 2.761, 19.168], [3.109, 0.939, 23.875], [0.032, 2.683, 22.986], [6.527, 9.719, 16.276], [6.947, 9.693, 22.332], [8.483, 4.51, 21.957], [9.862, 9.715, 19.624], [8.252, 9.687, 24.055], [0.031, 6.189, 22.988], [0.031, 9.687, 22.997], [6.056, 7.943, 22.956], [0.744, 4.436, 24.762], [4.015, 4.487, 22.029], [3.994, 0.904, 21.999], [6.562, 9.589, 18.213], [9.091, 2.148, 16.742], [0.284, 5.515, 16.782], [3.058, 4.427, 20.209], [9.469, 7.942, 23.698], [8.916, 7.955, 20.01], [3.111, 4.443, 23.874], [2.612, 2.692, 22.081], [4.548, 9.984, 18.195], [2.478, 9.701, 22.029], [0.243, 1.196, 16.074], [7.705, 6.226, 20.274], [1.755, 6.117, 20.071], [4.965, 9.691, 21.512], [0.744, 0.942, 24.771], [8.754, 0.968, 19.766], [6.834, 4.354, 18.596], [4.617, 2.244, 17.68], [9.306, 5.708, 18.28], [1.783, 2.688, 23.922], [0.742, 7.936, 24.769], [5.747, 7.581, 18.29], [1.283, 9.781, 20.242], [7.185, 5.906, 16.023], [8.563, 0.423, 17.777], [0.366, 1.203, 20.499], [5.388, 1.117, 15.346], [7.896, 4.403, 14.564], [10.166, 9.327, 16.899], [0.418, 7.652, 20.382], [1.906, 7.108, 14.249], [9.71, 3.973, 16.077], [3.596, 7.986, 17.796], [1.704, 5.951, 18.112], [2.197, 7.95, 10.498], [6.604, 1.015, 19.128], [6.285, 5.639, 12.58], [7.266, 8.397, 14.673], [7.451, 2.411, 15.691], [0.848, 3.909, 12.734], [1.572, 5.01, 15.086], [4.731, 4.107, 11.718]]}, "structure_after_r2SCAN": {"cell_angstrom": [10.5, 10.5, 30.0], "elements": "O O Si O Si Si Si O O O O Si O O O O O O O Si O Si O Si O Si Si O O Si O Si O O O O O Si O O Si O Si Si O O Si O O O O Si Si O O O Si O Si O O O O O O O O Si O Si Si O O O O O Hf O O Hf Hf Hf O O Hf O O O O O Hf O O Hf Hf Hf Hf O O O O O Hf O Hf O O O Hf O O O O O O O Hf Hf Hf Hf Hf O Hf Hf O O O O O O Hf O O Hf O O O Hf O O Hf O O O Sr Pb Sr O Pb O Pb O Pb O O Pb O O O Pb", "tags": "1010111001001001011010101001001001000011101110100000010011100111011000101121211111112112222112121211112112212112222211111121211111112111122111111111111111111111", "positions_angstrom": [[4.868, 9.783, 10.936], [4.858, 1.587, 7.698], [4.833, 6.596, 9.58], [4.294, 5.002, 6.776], [10.004, 9.973, 13.378], [3.595, 0.301, 11.264], [9.49, 7.435, 11.742], [9.667, 4.363, 6.18], [8.791, 8.791, 8.324], [3.49, 1.416, 10.08], [9.619, 6.216, 7.844], [8.195, 3.984, 6.801], [3.801, 5.694, 10.362], [8.882, 0.385, 5.229], [7.023, 5.058, 6.445], [10.255, 4.54, 10.341], [2.601, 3.229, 5.965], [2.262, 10.009, 11.505], [8.484, 2.75, 10.866], [2.325, 1.642, 6.065], [0.977, 10.32, 13.978], [7.65, 1.052, 6.075], [6.08, 9.77, 13.489], [9.894, 7.629, 8.58], [1.856, 2.276, 14.509], [5.708, 5.776, 7.033], [1.197, 8.036, 6.304], [1.547, 6.149, 11.915], [0.794, 8.129, 7.902], [0.125, 5.529, 6.75], [5.813, 7.317, 10.629], [8.999, 10.402, 8.33], [2.305, 1.253, 7.668], [9.654, 5.971, 12.442], [0.942, 1.291, 5.323], [7.701, 0.554, 7.627], [5.988, 5.991, 8.621], [3.509, 1.893, 8.575], [7.031, 0.721, 11.432], [10.306, 8.617, 12.456], [6.897, 6.397, 11.43], [0.524, 9.231, 5.452], [5.775, -0.018, 12.124], [1.402, 0.877, 15.15], [9.013, 9.571, 14.555], [8.339, 3.732, 8.398], [1.889, 3.776, 13.946], [3.242, 3.494, 8.585], [4.696, 9.592, 7.141], [5.389, 7.23, 6.371], [7.774, 2.646, 6.022], [4.857, 0.524, 6.44], [4.173, 8.086, 7.049], [7.909, 7.655, 11.801], [3.883, 7.493, 8.543], [3.593, 0.827, 5.456], [8.697, 4.104, 9.983], [2.678, 0.307, 15.962], [0.372, 5.048, 11.792], [1.544, 5.079, 7.41], [6.196, 0.616, 5.542], [9.476, 0.688, 12.406], [7.744, 5.324, 10.478], [10.067, 7.452, 10.183], [0.556, 6.672, 5.684], [9.162, 0.415, 9.838], [4.487, 1.047, 12.48], [10.387, 0.167, 5.809], [2.803, 8.039, 6.188], [2.924, 4.26, 7.18], [8.557, 1.153, 11.157], [10.269, 0.291, 7.42], [4.903, 2.37, 21.194], [8.251, 0.528, 21.938], [5.891, 4.106, 22.95], [9.177, 2.424, 18.724], [1.616, 5.852, 23.927], [4.872, 5.85, 21.471], [3.325, 4.241, 13.436], [8.654, 4.096, 19.876], [7.053, 5.958, 17.895], [2.936, 0.63, 18.004], [1.651, 2.161, 18.288], [8.276, 7.624, 22.012], [9.301, 0.603, 23.705], [7.454, 2.467, 20.472], [1.618, 9.493, 18.347], [5.889, 0.605, 22.958], [8.087, 2.353, 24.052], [2.945, 7.604, 23.889], [6.779, 5.858, 22.332], [8.085, 7.798, 18.083], [2.915, 7.469, 20.074], [1.616, 9.349, 23.931], [3.88, 7.589, 21.998], [6.779, 2.354, 22.333], [1.414, 2.468, 20.164], [8.085, 5.847, 24.048], [7.306, 9.16, 20.277], [0.182, 4.162, 20.339], [0.007, 6.951, 15.824], [2.412, 5.843, 22.084], [9.303, 4.104, 23.692], [2.828, 0.644, 20.152], [5.631, 2.458, 19.179], [2.941, 0.601, 23.878], [-0.136, 2.345, 22.989], [6.395, 9.392, 16.248], [6.779, 9.355, 22.336], [8.31, 4.182, 21.963], [9.725, 9.4, 19.603], [8.084, 9.349, 24.058], [-0.137, 5.851, 22.992], [-0.137, 9.349, 23.0], [5.888, 7.605, 22.959], [0.576, 4.098, 24.765], [3.848, 4.149, 22.043], [3.83, 0.561, 22.01], [6.427, 9.285, 18.198], [8.929, 1.88, 16.773], [0.112, 5.261, 16.796], [2.882, 4.092, 20.223], [9.301, 7.604, 23.701], [8.77, 7.651, 20.018], [2.943, 4.105, 23.877], [2.452, 2.347, 22.093], [4.412, 9.691, 18.122], [2.323, 9.358, 22.034], [0.082, 0.962, 16.081], [7.549, 5.917, 20.28], [1.593, 5.79, 20.087], [4.809, 9.351, 21.504], [0.576, 0.604, 24.774], [8.606, 0.644, 19.783], [6.696, 4.046, 18.593], [4.447, 1.97, 17.717], [9.144, 5.411, 18.295], [1.615, 2.35, 23.925], [0.575, 7.598, 24.772], [5.605, 7.28, 18.312], [1.136, 9.467, 20.246], [7.058, 5.606, 16.019], [8.402, 0.134, 17.772], [0.192, 0.879, 20.534], [5.259, 0.826, 15.389], [7.774, 4.114, 14.583], [10.026, 9.077, 16.931], [0.266, 7.336, 20.406], [1.731, 6.963, 14.349], [9.572, 3.698, 16.079], [3.456, 7.67, 17.815], [1.527, 5.638, 18.124], [2.182, 7.915, 10.584], [6.442, 0.709, 19.105], [6.197, 5.592, 12.604], [7.189, 8.151, 14.628], [7.284, 2.163, 15.734], [0.74, 3.802, 12.744], [1.449, 4.849, 15.107], [4.659, 4.051, 11.741]]}, "run_times": ["melt and quench of 2 cells with the learned potential PET-MAD, 64 runs (160 atoms): 2,044 to 4,398 s each on 4 vCPUs (AMD EPYC, Intel Xeon).", "r²SCAN relaxation, 128 runs (160 atoms): 132 to 1,260 s each on 16 vCPUs (AMD EPYC, Intel Xeon).", "HSE06 single point, 4 runs (160 atoms): 402 to 963 s each on 16 vCPUs (AMD EPYC, Intel Xeon)."]}